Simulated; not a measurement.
{"formula": "Ti4Zn2O", "space_group": "Fd-3m", "property": "relaxed structure and formation energy", "method": {"name": "r²SCAN", "program": "dft", "known_error": "On alloys and other crystals with few anions or none in our tests, it missed measured formation enthalpies by 0.05 eV per atom and volumes by 1.5% on average. Its competing phases and elements may have used any of our builds. Put on one zero, their energies agreed within 0.13 meV per atom in nine of ten, but about one magnetic run in fifty ended in another state."}, "notes": ["A learned potential took the relaxation's first steps, and DFT finished it. No distortion of lower symmetry was looked for, except any that an order of spins or orbitals brings, so the crystal may be unstable against one.", "The hull is built from a list of measured and predicted phases of these elements, in the same method. Most of those were relaxed by a learned potential and then loosely by DFT, which in a few left the potential's cell as it was.", "In our tests the cohesive energies of 22 transition metals missed by 0.4 eV per atom on average, and a compound carries its elements' errors in proportion.", "The states at the Fermi level are averaged over about 0.1 eV.", "A label such as Ti1 counts that element's sites, in the structure's order.", "The formation energy is relative to ω-Ti (lower in r²SCAN than its usual form), hcp Zn and O₂ molecules.", "Our list of phases has no other structure of this formula, so none was compared."], "values": {"formation_energy_eV_per_atom": -0.969, "energy_above_hull_meV_per_atom": 37, "cohesive_energy_eV_per_atom": 4.47, "band_gap_eV": 0.0, "states_at_fermi_level_per_eV_per_atom": 0.52, "unenhanced_sommerfeld_coefficient_mJ_per_K2_per_mol_of_atoms": 1.23, "density_g_per_cm3": 5.84, "volume_Å3_per_atom": 13.74, "magnetic_order": "none", "dimensions_of_bonding": 3, "is_polar": false, "nearest_neighbours_Å": {"Ti–O": 2.15, "Ti–Zn": 2.54}, "neighbours": {"Ti1": "6 Zn at 2.54 Å and 6 Ti at 3.01 Å [icosahedron]", "Ti2": "2 O at 2.15 Å (143° apart), 4 Zn (2 at 2.64 and 2 at 3.00 Å) and 10 Ti (4 at 3.00, 2 at 3.01 and 4 at 3.08 Å)", "Zn": "9 Ti (3 at 2.54, 3 at 2.64 and 3 at 3.00 Å) and 3 Zn at 2.91 Å", "O": "6 Ti at 2.15 Å [OTi₆ octahedron]"}, "lowest_mixture_of_other_formulas": [{"formula": "Ti3ZnO", "space_group": "Cmcm", "share_of_atoms": 0.714, "formation_energy_eV_per_atom": -1.303, "structure_is_from": "OQMD"}, {"formula": "TiZn", "space_group": "P4/mmm", "share_of_atoms": 0.286, "formation_energy_eV_per_atom": -0.263, "structure_is_by_analogy": true}], "energy_above_that_mixture_meV_per_atom": 37}, "structure": {"origin_choice": 2, "cell": {"a": 11.547}, "sites": [["Ti", "16c", 0, 0, 0], ["Ti", "48f", 0.4414, 0.125, 0.125], ["Zn", "32e", 0.214, 0.214, 0.214], ["O", "16d", 0.5, 0.5, 0.5]], "relaxed_in": "r²SCAN", "before_relaxation": {"source": "a calculated one from the Alexandria database", "space_group": "Fd-3m", "origin_choice": 2, "cell": {"a": 11.632}, "sites": [["Ti", "16c", 0, 0, 0], ["Ti", "48f", 0.4413, 0.125, 0.125], ["Zn", "32e", 0.2143, 0.2143, 0.2143], ["O", "16d", 0.5, 0.5, 0.5]]}}, "notes_on_the_results": {"notes": ["No lower state came from starting with parallel or opposed spins."]}, "run_times": {"relaxation_and_ground_state": ["The learned potential PET-MAD, first guess at the structure, which DFT may not use (28 atoms): 11 s on 4 vCPUs (Intel Xeon).", "r²SCAN single point, 12 runs (28 atoms): from 9 s (5×5×5 k-mesh, light settings) to 1.8 min (5×5×5 k-mesh, spin-polarised, light settings) on 4 vCPUs, summing to 7.9 min.", "r²SCAN single point (56 atoms, 54 k-points, spin-polarised, light settings): 5 s on one H100 GPU.", "r²SCAN relaxation (28 atoms, 5×5×5 k-mesh, 6 steps): 8 s on 16 vCPUs (AMD EPYC).", "r²SCAN single point with band energies (28 atoms, 5×5×5 k-mesh, bands at 29 k-points): 48 s on 4 vCPUs (Intel Xeon 6975P-C).", "Together these used 38 vCPU-minutes and 5 s of an H100."]}}